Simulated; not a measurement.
{"formula": "InSe", "space_group": "P6_3/mmc", "property": "band gap under pressure", "method": {"name": "r²SCAN+rVV10, from cells of slightly less and more volume with the shape and atoms relaxed, at 0 K", "program": "dft", "known_error": "In our tests of r²SCAN on nine mostly stiff crystals without moments, the gap's dE/d ln V was on average 1.0 eV from the measured one and its dE/dP 7 meV per GPa, though a soft crystal's error per GPa can be many times that."}, "notes": ["Its molecules, chains or layers are only weakly bound to one another, so the modulus, and any slope per GPa, is rough."], "caution": "Some of these results are doubtful; see the notes after them.", "structure": {"cell": {"a": 4.017, "c": 16.929}, "sites": [["In", "4f", "1/3", "2/3", 0.1677], ["Se", "4f", "1/3", "2/3", 0.5928]], "relaxed_in": "r²SCAN+rVV10", "starting_structure": "a calculated one from the Materials Project"}, "values": {"gap_slope_with_pressure_meV_per_GPa": 0.6, "gap_slope_with_log_volume_eV": -0.02, "least_direct_gap_slope_with_log_volume_eV": -0.02, "hydrostatic_bulk_modulus_GPa": 26.0}, "measured": ["Measured on InSe (3-layer polytype, R3m): bulk modulus 24 GPa (single crystal, single-crystal X-ray diffraction under pressure).", "Measured on InSe (R3m): bulk modulus 34.6 GPa (the Reuss average, a lower bound, from the elastic constants)."], "ground_state": {"method": "r²SCAN+rVV10", "program": "dft", "energy_above_hull_meV_per_atom": 0, "band_gap_eV": 0.85, "magnetic_order": "none"}, "notes_on_the_results": {"notes": ["With 2% less and more volume (steps of 0.02 in ln V), and the shape and atoms relaxed, the pressure changes by +0.57 and −0.47 GPa, which is a bulk modulus of 26.0 GPa. Each 1% of volume changes a by 0.20% and c by 0.60%.", "The r²SCAN+rVV10 gap changes by +2 meV when squeezed and by +2 meV when stretched, so dE/d ln V is −0.02 eV and dE/dP is 0.6 meV per GPa. The two sides differ, so that slope is rough.", "The gap stays direct, so the least direct gap has nearly the same slope.", "A slope of under 1 eV in the volume is within the method's error, so even its sign is unsure.", "The remaining notes are on the crystal's structure and ground state.", "At its size, the gap in r²SCAN+rVV10 is typically 20 to 40% too narrow, by our tests, and can be under half the real one."]}, "run_times": {"this_property": ["r²SCAN+rVV10 relaxation in a fixed cell, 7 runs (8 atoms, 243 k-points): from 5 s (1 step) to 20 s (6 steps) on 16 vCPUs (AMD EPYC), summing to 73 s.", "r²SCAN+rVV10 single point with band energies, 3 runs (8 atoms, 128 k-points, bands at 26 k-points): 9 s each on 4 vCPUs (AMD EPYC), summing to 27 s.", "Together these used 21 vCPU-minutes."]}}